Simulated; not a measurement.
{"formula": "Sr4MgIn", "space_group": "P4/mmm", "property": "Bader charges", "method": {"name": "r²SCAN, with Bader's analysis of the density", "program": "our DFT code", "known_error": "In our tests on over 100 crystals, our DFT code's and VASP's mean charges of an element differed by 0.01 e in the median, and by about 0.3 e at most, in perchlorates, where our DFT code's match a calculation with all the electrons."}, "notes": ["Sites are numbered by element in the order of the structure's list, and are given only where an element's atoms differ by 0.05 e or more.", "A Bader charge is not an oxidation state: in a salt it's usually smaller, and in an alloy it also counts how the atoms share the space.", "Our own script averages the atoms' charges, and gives any maximum of the density on a bond between two like atoms of a non-metal or metalloid to those atoms.", "Electrons between the atoms, as in an electride, count as an atom's unless the density has a maximum there."], "caution": "The crystal's structure or ground state is in some doubt; see the notes after the results.", "values": {"mean_charges_e": {"Sr": 0.96, "Mg": -1.87, "In": -1.98}, "charges_of_unlike_sites_e": {"Sr1": 1.08, "Sr2": 0.85}, "mean_basin_volumes_Å3": {"Sr": 32.2, "Mg": 64.1, "In": 60.0}}, "structure": {"cell": {"a": 4.12, "c": 14.889}, "sites": [["Sr", "2g", 0, 0, 0.3683], ["Sr", "2h", 0.5, 0.5, 0.1431], ["Mg", "1a", 0, 0, 0], ["In", "1d", 0.5, 0.5, 0.5]], "relaxed_in": "r²SCAN", "starting_structure": "a calculated one from the Alexandria database"}, "ground_state": {"method": "r²SCAN", "program": "our DFT code", "energy_above_hull_meV_per_atom": 49, "magnetic_order": "ferromagnetic", "kind_of_order_is_decided_in_this_method": false}, "notes_on_the_results": {"notes": ["The remaining notes are on the crystal's structure and ground state.", "The magnetic order is undecided, since no order with opposed spins was tried. DFT often gives a metal weak moments that the real one lacks, so this one's may not be real."]}, "run_times": {"this_property": ["Our DFT code, r²SCAN single point with Bader charges, 2 runs (6 atoms, 392 k-points, spin-polarised): 75 to 96 s each on 4 vCPUs (AMD EPYC)."]}}